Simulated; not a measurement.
{"formula": "Hf2Si0.75Ga0.25", "space_group": "I4/mcm", "property": "random alloy", "of": {"alloy": "Hf2Si1-xGax", "x": 0.25}, "method": {"name": "r²SCAN on a special quasirandom cell of 60 atoms, at 0 K and without the entropy of mixing", "program": "The DFT code, and icet 4.0 for the arrangement", "known_error": "We have no test on such alloys, and in our tests on eight alloys of two metals, the mixing energy missed the measured or fitted one by 17 meV per atom on average, and by 48 in Cu–Au."}, "notes": ["Neither end member was found to have moments, and the cell was calculated without spin.", "The distances are means over each shared site's 10 nearest atoms.", "The formation energy is relative to hcp Hf, α-Ga and diamond Si."], "values": {"mixing_energy_meV_per_atom": -1.8, "interaction_parameter_eV_per_shared_site": -0.028, "formation_energy_eV_per_atom": -0.71, "density_g_per_cm3": 11.65, "volume_Å3_per_atom": 18.79, "volume_above_vegards_law_percent": 0.0, "mean_nearest_neighbour_distances_Å": {"Hf–Si": 2.8, "Hf–Ga": 2.82, "Si–Si": 2.59, "Si–Ga": 2.6, "Ga–Ga": 2.61}}, "structure": {"cell": {"a": 6.591, "c": 5.192}, "sites": [["Hf", "8h", 0.1559, 0.6559, 0], [{"Si": 0.75, "Ga": 0.25}, "4a", 0, 0, 0.25]], "relaxed_in": "r²SCAN", "starting_structure": "one between the relaxed Hf2Si and Hf2Ga, both begun in the structure of Hf2Si, which is a calculated one from the Materials Project"}, "ground_state": {"method": "r²SCAN", "program": "dft", "energy_above_hull_meV_per_atom": 0}, "notes_on_the_results": {"notes": ["The mixing energy takes the end members on the cell's own k-points, and would be −2.3 meV per atom with them on their usual meshes. In our tests on small cells of metals, the k-points left errors of up to 4 meV per atom in the mixing energy.", "The structure is the supercell's average, in Hf2Si's symmetry, and the atoms lie up to 0.03 Å from its sites. A learned potential took the relaxation's first steps, and DFT finished it."]}, "run_times": {"this_property": ["r²SCAN single point, 5 runs (6 atoms): from 5 s (7×7×7 k-mesh, light settings) to 9 s (7×7×7 k-mesh, spin-polarised, light settings) on 4 vCPUs (AMD EPYC), summing to 37 s.", "r²SCAN relaxation (6 atoms, 7×7×7 k-mesh, 5 steps): 10 s on 4 vCPUs (AMD EPYC).", "r²SCAN single point with band energies (6 atoms, 8×8×8 k-mesh, bands at 216 k-points): 19 s on 4 vCPUs (AMD EPYC).", "r²SCAN single point with density of states (6 atoms, 6×6×6 k-mesh, 12×12×12 k-mesh for the density of states): 12 s on 4 vCPUs (AMD EPYC).", "r²SCAN+SOC single point with density of states (6 atoms, 6×6×6 k-mesh, 12×12×12 k-mesh for the density of states): 15 s on 16 vCPUs (AMD EPYC).", "The learned potential PET-MAD, first guess at the structure, which DFT may not use (6 atoms): 15 s on 4 vCPUs (Intel Xeon).", "r²SCAN single point, 18 runs: from 7 s (6 atoms, 256 k-points, light settings) to 42 s (6 atoms, 1,000 k-points) on 4 vCPUs (AMD EPYC), summing to 5.5 min.", "r²SCAN single point (60 atoms, 100 k-points): 4.9 min on 16 vCPUs (AMD EPYC).", "r²SCAN relaxation (6 atoms, 7×7×7 k-mesh, 4 steps): 12 s on 4 vCPUs (AMD EPYC).", "r²SCAN relaxation, 2 runs: 5 s (6 atoms, 768 k-points, 5 steps) and 4.6 min (60 atoms, 48 k-points, 4 steps) on 16 vCPUs (AMD EPYC).", "r²SCAN single point with band energies (6 atoms, 360 k-points, bands at 216 k-points): 21 s on 4 vCPUs (AMD EPYC).", "The learned potential PET-MAD, relaxations of the shaken end members, with the choice of their supercell (60 atoms): 26 s on 4 vCPUs (Intel Xeon).", "icet and the learned potential PET-MAD, search for a special quasirandom structure, and its relaxation to start DFT from (60 atoms): 31 s on 4 vCPUs (AMD EPYC).", "Together these used 3.2 vCPU-hours.", "Of these, the runs added for a random alloy's supercell (methods run: r²SCAN, a learned potential) used 3.1 vCPU-hours.", "A calculation may also rest on runs that weren't added for it.", "Its runs, timed or not, include those on its pure end members."]}}